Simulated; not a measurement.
{"formula": "Y2MgCu2", "space_group": "P4/mbm", "property": "plasma frequency and Fermi velocity", "method": {"name": "r²SCAN", "program": "The DFT code and BoltzTraP2 26.3.1", "known_error": "In our tests on 28 metals, its plasma frequencies missed the measured ones by 13% in the median and were mostly too high, most of all in the magnets Fe and FeSn, at 1.7 and 2.6 times the measured."}, "notes": ["BoltzTraP2 interpolated the bands from 1575 irreducible k-points. The sums over the Fermi surface are at 300 K, without spin–orbit coupling. The plasma frequency is Drude's, unscreened. All electrons are taken to have one mean free path λ, which isn't calculated. Correlations that make electrons heavier are left out."], "caution": "Some of these results are doubtful; see the notes after them.", "values": {"plasma_frequency_eV": 4.02, "rms_fermi_velocity_1e5_m_per_s": 3.52, "resistivity_times_mean_free_path_1e-16_ohm_m2": 11.9, "lowest_plasma_frequency_eV": 4.0, "highest_plasma_frequency_eV": 4.06, "resistivity_times_mean_free_path_along_best_axis_1e-16_ohm_m2": 11.1, "resistivity_times_mean_free_path_along_worst_axis_1e-16_ohm_m2": 12.3}, "structure": {"cell": {"a": 7.645, "c": 3.692}, "sites": [["Y", "4g", 0.1705, 0.6705, 0], ["Mg", "2b", 0, 0, 0.5], ["Cu", "4h", 0.3789, 0.8789, 0.5]], "relaxed_in": "r²SCAN", "starting_structure": "a measured one from the Crystallography Open Database"}, "ground_state": {"method": "r²SCAN", "program": "dft", "energy_above_hull_meV_per_atom": 0, "magnetic_order": "none"}, "notes_on_the_results": {"notes": ["The plasma frequency is 4.00 eV in the ab plane and 4.06 along c, with a root mean square of 4.02.", "The resistivity times λ is 12.3 × 10⁻¹⁶ Ω m² in the ab plane and 11.1 along c, with a harmonic mean of 11.9.", "A check of the slopes at some points suggests that the interpolation makes the plasma frequency about 3% too low."]}, "run_times": {"this_property": ["r²SCAN single point with band energies, 8 runs (10 atoms, 275 k-points): from 19 s (bands at 48 k-points) to 5.5 min (bands at 525 k-points) on 4 vCPUs, summing to 12 min.", "r²SCAN single point with band energies, 3 runs (10 atoms, 275 k-points): from 18 s (bands at 320 k-points) to 25 s (bands at 525 k-points) on 16 vCPUs, summing to 63 s.", "r²SCAN single point with band energies (10 atoms, 275 k-points, bands at 525 k-points): 5 s on one H100 GPU.", "BoltzTraP2, band interpolation and Boltzmann transport, 5 runs (10 atoms, 10 bands): from 3 s (48 irreducible k-points) to 16 s (1,575 irreducible k-points) on 4 vCPUs (Intel Xeon), summing to 34 s.", "Together these used 66 vCPU-minutes and 5 s of an H100."]}}